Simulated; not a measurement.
{"formula": "C5H10N2S5", "space_group": "P-1", "property": "relaxed structure and formation energy", "method": {"name": "r²SCAN+rVV10", "program": "dft", "known_error": "On molecular and organic crystals with hydrogen in our tests, none with a Hubbard U, it put 14 formation energies 0.1 eV per atom below their measured enthalpies, and made volumes 5% too small, on average. Its competing phases and elements may have used any of our builds. Put on one zero, their energies agreed within 0.13 meV per atom in nine of ten, but about one magnetic run in fifty ended in another state."}, "notes": ["The hull is built from a list of measured and predicted phases of these elements, in the same method. Most of those were relaxed by a learned potential and then loosely by DFT, which in a few left the potential's cell as it was.", "The formation energy leaves out zero-point energy, which matters with so much hydrogen, and in our tests those of compounds rich in N–H bonds lay 0.06 to 0.19 eV per atom below their measured enthalpies.", "The cohesive energy is relative to free atoms, and not to free molecules.", "An organic compound can lie far above the hull and still keep, since its bonds change only over high barriers.", "The groups are judged by their atoms' distances, and leave out bonds to metals.", "A label such as C1 counts that element's sites, in the structure's order.", "The formation energy is relative to graphite, H₂ molecules, N₂ molecules and orthorhombic S₈.", "Our list of phases has no other structure of this formula, so none was compared.", "In a crystal of molecules, the gap in r²SCAN+rVV10 was typically 35 to 45% narrower than by G₀W₀ in our tests."], "structure": {"cell": {"a": 7.094, "b": 7.627, "c": 10.172, "alpha": 101.81, "beta": 97.39, "gamma": 102.63}, "sites": [["C", "2i", 0.0303, 0.1898, 0.2291], ["C", "2i", 0.1594, 0.3296, 0.79], ["C", "2i", 0.1904, 0.6932, 0.2674], ["C", "2i", 0.3109, 0.8712, 0.6592], ["C", "2i", 0.324, 0.2519, 0.1263], ["H", "2i", 0.0039, 0.6557, 0.3972], ["H", "2i", 0.0305, 0.2483, 0.0435], ["H", "2i", 0.1446, 0.1936, 0.8125], ["H", "2i", 0.1824, 0.4351, 0.8851], ["H", "2i", 0.2224, 0.9454, 0.6065], ["H", "2i", 0.2846, 0.3595, 0.7394], ["H", "2i", 0.3562, 0.1162, 0.1123], ["H", "2i", 0.3626, 0.3124, 0.0424], ["H", "2i", 0.4095, 0.3411, 0.2229], ["H", "2i", 0.4659, 0.9452, 0.686], ["N", "2i", 0.015, 0.6686, 0.3004], ["N", "2i", 0.1162, 0.2323, 0.1269], ["S", "2i", 0.1462, 0.1656, 0.3745], ["S", "2i", 0.2302, 0.8474, 0.8151], ["S", "2i", 0.2505, 0.7279, 0.1193], ["S", "2i", 0.283, 0.6385, 0.555], ["S", "2i", 0.3926, 0.6911, 0.3873]], "relaxed_in": "r²SCAN+rVV10", "before_relaxation": {"source": "a measured one from the Crystallography Open Database", "space_group": "P-1", "cell": {"a": 7.188, "b": 7.884, "c": 10.219, "alpha": 101.23, "beta": 96.85, "gamma": 102.74}, "sites": [["C", "2i", 0.028, 0.1882, 0.2354], ["C", "2i", 0.1562, 0.3297, 0.7861], ["C", "2i", 0.1897, 0.6948, 0.2657], ["C", "2i", 0.3067, 0.8671, 0.6478], ["C", "2i", 0.3151, 0.2506, 0.1268], ["H", "2i", 0.009, 0.651, 0.3803], ["H", "2i", 0.0358, 0.2361, 0.0616], ["H", "2i", 0.137, 0.2201, 0.8163], ["H", "2i", 0.1851, 0.4287, 0.8631], ["H", "2i", 0.2275, 0.9267, 0.5983], ["H", "2i", 0.2619, 0.3396, 0.7366], ["H", "2i", 0.3432, 0.1362, 0.1022], ["H", "2i", 0.3498, 0.3188, 0.0612], ["H", "2i", 0.3881, 0.3133, 0.2144], ["H", "2i", 0.4402, 0.9359, 0.6636], ["N", "2i", 0.0187, 0.6694, 0.3009], ["N", "2i", 0.1092, 0.2258, 0.1309], ["S", "2i", 0.1448, 0.1703, 0.3798], ["S", "2i", 0.2281, 0.8504, 0.8052], ["S", "2i", 0.2478, 0.7318, 0.1188], ["S", "2i", 0.2839, 0.6423, 0.551], ["S", "2i", 0.3901, 0.6902, 0.382]]}}, "values": {"formation_energy_eV_per_atom": -0.085, "energy_above_hull_meV_per_atom": 148, "cohesive_energy_eV_per_atom": 4.03, "band_gap_eV": 3.24, "gap_is_direct": false, "least_direct_gap_eV": 3.29, "density_g_per_cm3": 1.66, "volume_Å3_per_atom": 11.75, "magnetic_order": "none", "covalent_groups_of_non_metals_per_formula_unit": {"C5H10N2S5": 1}, "dimensions_of_bonding": 0, "is_polar": false, "nearest_neighbours_Å": {"H–N": 1.02, "C–H": 1.09, "C–N": 1.31, "C–S": 1.66}, "neighbours": {"C1 and C3": "1 N at 1.31 to 1.33 Å and 2 S at 1.66 to 1.79 Å", "C2 and C5": "3 H at 1.09 Å and 1 N at 1.45 Å", "C4": "2 H at 1.09 Å (112° apart) and 2 S at 1.78 and 1.83 Å (S–C–S 107°)", "H1 and H2": "1 N at 1.02 Å, facing 1 S at 2.43 to 2.49 Å (N–H···S 122 to 164°)", "H3, H4, H5, H6, H7, H8, H9 and H10": "1 C at 1.09 Å", "N1 and N2": "1 H at 1.02 Å and 2 C at 1.31 to 1.45 Å (C–N–C 123 to 124°)", "S1 and S3": "1 C at 1.66 to 1.67 Å", "S2": "2 C at 1.78 and 1.79 Å (103° apart)", "S4 and S5": "1 C at 1.76 to 1.83 Å and 1 S at 2.04 Å (C–S–S 102 to 106°)"}, "lowest_mixture_of_other_formulas": [{"formula": "(NH4)2S5", "space_group": "P2_1/c", "share_of_atoms": 0.682, "formation_energy_eV_per_atom": -0.3, "structure_is_from": "the Materials Project"}, {"formula": "C", "share_of_atoms": 0.204}, {"formula": "CH4", "space_group": "I-43m", "share_of_atoms": 0.114, "formation_energy_eV_per_atom": -0.258, "structure_is_from": "the Materials Project"}], "energy_above_that_mixture_meV_per_atom": 148}, "measured": ["Measured at an unlisted temperature: a = 7.188 Å, b = 7.884 Å, c = 10.219 Å, α = 101.23°, β = 96.85° and γ = 102.74° (Khan et al., Acta Crystallographica E, 2010; COD 2227870). The relaxed volume is 5.3% smaller. In the measured cell, the relaxed fractional coordinates put every atom but H within 0.12 Å of its measured place, and every H within 0.27 Å. A measured place of H is often rough, above all where it was found with X-rays, which hardly see H and put it too near the atom that it is bonded to.", "Measured: volume 12.41 Å³/atom (293 K, diffraction)."], "notes_on_the_results": {"notes": ["DFT reaches this structure both by itself and after a learned potential has taken the relaxation's first steps. No distortion of lower symmetry was looked for, except any that an order of spins or orbitals brings, so the crystal may be unstable against one.", "Its volume ends 5% smaller than in the measured structure from which it began. The calculation leaves out thermal and zero-point expansion.", "The strongest bonds, judged by their lengths, form separate C₅H₁₀N₂S₅ groups, and the shortest contact between those is H–H at 2.38 Å. Between atoms other than H it is S–S at 3.39 Å.", "The relaxed crystal is itself among the listed phases, and the Materials Project or the COD lists a sample in its space group.", "No moments survive from a start with parallel spins.", "The band gap is indirect, from the zone-boundary point k = (0, 0, 0.5) to the zone-boundary point k = (0.5, 0, −0.5). The least direct gap lies at the zone-boundary point k = (0.5, 0, −0.5). Here k is in the reciprocal axes of the conventional cell."]}, "run_times": {"relaxation_and_ground_state": ["The learned potential PET-MAD, first guess at the structure, which DFT may not use (44 atoms): 25 s on 4 vCPUs (AMD EPYC).", "r²SCAN+rVV10 single point, 2 runs (44 atoms, spin-polarised): 11 s (18 k-points) and 14 s (24 k-points) on 16 vCPUs (AMD EPYC).", "r²SCAN+rVV10 relaxation, 3 runs (44 atoms): from 17 s (12 k-points, 11 steps) to 51 s (18 k-points, 14 steps) on 16 vCPUs, summing to 87 s.", "r²SCAN+rVV10 single point with band energies, 3 runs (44 atoms, 24 k-points): from 9 s (bands at 15 k-points) to 20 s (bands at 93 k-points) on 16 vCPUs (AMD EPYC), summing to 39 s.", "Together these used 42 vCPU-minutes."]}}